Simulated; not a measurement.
{"formula": "TiCuSn2", "space_group": "P4/nmm", "property": "relaxed structure and formation energy", "method": {"name": "r²SCAN", "program": "dft", "known_error": "On alloys and other crystals with few anions or none in our tests, it missed measured formation enthalpies by 0.05 eV per atom and volumes by 1.5% on average. Its competing phases and elements may have used any of our builds. Put on one zero, their energies agreed within 0.13 meV per atom in nine of ten, but about one magnetic run in fifty ended in another state."}, "notes": ["A learned potential took the relaxation's first steps, and DFT finished it. No distortion of lower symmetry was looked for, except any that an order of spins or orbitals brings, so the crystal may be unstable against one.", "The values with spin–orbit coupling rest on a further run, with no atom moved. All the others leave it out.", "The hull is built from a list of measured and predicted phases of these elements, in the same method. Most of those were relaxed by a learned potential and then loosely by DFT, which in a few left the potential's cell as it was.", "In our tests the cohesive energies of 22 transition metals missed by 0.4 eV per atom on average, and a compound carries its elements' errors in proportion.", "The states at the Fermi level are averaged over about 0.1 eV.", "A label such as Sn1 counts that element's sites, in the structure's order.", "The formation energy is relative to ω-Ti (lower in r²SCAN than its usual form), fcc Cu and grey Sn.", "Our list of phases has no other structure of this formula, so none was compared.", "r²SCAN puts grey tin, the reference for Sn, about 0.1 eV per atom too far below white tin, the metal (against the real difference in Mehl et al., arXiv:2010.07168). So a metal's formation energy can be about 0.1 eV too high for each Sn atom, as our fit to measured intermetallics also finds, with a wide scatter. That changes its energy above the hull only where elemental Sn is a competing phase."], "values": {"formation_energy_eV_per_atom": -0.117, "energy_above_hull_meV_per_atom": 73, "cohesive_energy_eV_per_atom": 3.89, "band_gap_eV": 0.0, "states_at_fermi_level_per_eV_per_atom": 0.66, "unenhanced_sommerfeld_coefficient_mJ_per_K2_per_mol_of_atoms": 1.56, "density_g_per_cm3": 7.77, "volume_Å3_per_atom": 18.63, "magnetic_order": "none", "formation_energy_with_spin_orbit_eV_per_atom": -0.116, "band_gap_with_spin_orbit_eV": 0.0, "states_at_fermi_level_with_spin_orbit_per_eV_per_atom": 0.66, "dimensions_of_bonding": 3, "is_polar": false, "nearest_neighbours_Å": {"Cu–Sn": 2.6, "Sn–Sn": 2.88, "Ti–Sn": 2.95}, "neighbours": {"Ti": "8 Sn (4 at 2.95 and 4 at 3.02 Å) and 4 Cu at 3.05 Å [distorted cuboctahedron]", "Cu": "4 Sn at 2.60 Å, 4 Cu at 2.88 Å and 4 Ti at 3.05 Å [cuboctahedron]", "Sn1": "8 Sn (4 at 2.88 and 4 at 3.52 Å) and 4 Ti at 3.02 Å [distorted cuboctahedron]", "Sn2": "4 Cu at 2.60 Å, 4 Ti at 2.95 Å and 4 Sn at 3.52 Å"}, "lowest_mixture_of_other_formulas": [{"formula": "Ti2Sn3", "space_group": "Cmce", "share_of_atoms": 0.625, "formation_energy_eV_per_atom": -0.303, "structure_is_from": "the Materials Project"}, {"formula": "Cu", "share_of_atoms": 0.25}, {"formula": "Sn", "share_of_atoms": 0.125}], "energy_above_that_mixture_meV_per_atom": 73}, "structure": {"origin_choice": 2, "cell": {"a": 4.076, "c": 8.972}, "sites": [["Ti", "2c", 0.25, 0.25, 0.2522], ["Cu", "2a", 0.75, 0.25, 0], ["Sn", "2b", 0.75, 0.25, 0.5], ["Sn", "2c", 0.25, 0.25, 0.8194]], "relaxed_in": "r²SCAN", "before_relaxation": {"source": "a calculated one from the Alexandria database", "space_group": "P4/nmm", "origin_choice": 2, "cell": {"a": 4.109, "c": 9.036}, "sites": [["Ti", "2c", 0.25, 0.25, 0.2526], ["Cu", "2a", 0.75, 0.25, 0], ["Sn", "2b", 0.75, 0.25, 0.5], ["Sn", "2c", 0.25, 0.25, 0.8165]]}}, "notes_on_the_results": {"notes": ["No lower state came from starting with parallel or opposed spins."]}, "run_times": {"relaxation_and_ground_state": ["The learned potential PET-MAD, first guess at the structure, which DFT may not use (8 atoms): 15 s on 4 vCPUs (AMD EPYC).", "r²SCAN single point, 10 runs: from 7 s (8 atoms, 216 k-points, light settings) to 36 s (16 atoms, 128 k-points, spin-polarised, light settings) on 4 vCPUs (AMD EPYC), summing to 2.8 min.", "r²SCAN single point, 2 runs (16 atoms, 108 k-points, spin-polarised, light settings): 11 to 16 s each on 16 vCPUs (AMD EPYC).", "r²SCAN relaxation (8 atoms, 294 k-points, 5 steps): 15 s on 4 vCPUs (AMD EPYC).", "r²SCAN single point with band energies (8 atoms, 294 k-points, bands at 148 k-points): 17 s on 4 vCPUs (AMD EPYC).", "r²SCAN single point with density of states (8 atoms, 128 k-points, 1,024-point k-mesh for the density of states): 16 s on 4 vCPUs (AMD EPYC).", "r²SCAN+SOC single point with density of states (8 atoms, 128 k-points, 1,024-point k-mesh for the density of states): 18 s on 16 vCPUs (AMD EPYC).", "Together these used 27 vCPU-minutes."]}}